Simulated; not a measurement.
{"formula": "ScCu2Ga2", "space_group": "Immm", "property": "plasma frequency and Fermi velocity", "method": {"name": "r²SCAN", "program": "The DFT code and BoltzTraP2 26.3.1", "known_error": "In our tests on 28 metals, its plasma frequencies missed the measured ones by 13% in the median and were mostly too high, most of all in the magnets Fe and FeSn, at 1.7 and 2.6 times the measured."}, "notes": ["BoltzTraP2 interpolated the bands from 408 irreducible k-points. The sums over the Fermi surface are at 300 K, without spin–orbit coupling. The plasma frequency is Drude's, unscreened. All electrons are taken to have one mean free path λ, which isn't calculated. Correlations that make electrons heavier are left out."], "structure": {"cell": {"a": 3.24, "b": 4.18, "c": 11.264}, "sites": [["Sc", "2a", 0, 0, 0], ["Cu", "4j", 0.5, 0, 0.2227], ["Ga", "4i", 0, 0, 0.3892]], "relaxed_in": "r²SCAN", "starting_structure": "a calculated one from the Alexandria database"}, "values": {"plasma_frequency_eV": 5.3, "rms_fermi_velocity_1e5_m_per_s": 7.1, "resistivity_times_mean_free_path_1e-16_ohm_m2": 13.1, "lowest_plasma_frequency_eV": 4.6, "highest_plasma_frequency_eV": 6.46, "resistivity_times_mean_free_path_along_best_axis_1e-16_ohm_m2": 9.13, "resistivity_times_mean_free_path_along_worst_axis_1e-16_ohm_m2": 17.5}, "ground_state": {"method": "r²SCAN", "program": "dft", "energy_above_hull_meV_per_atom": 37, "magnetic_order": "none"}, "notes_on_the_results": {"notes": ["The plasma frequency is 6.46 eV along a, 4.62 along b and 4.60 along c, with a root mean square of 5.30. On their own k-mesh, these sums have 0.33 states per eV and atom at the Fermi level.", "The resistivity times λ is 9.13 × 10⁻¹⁶ Ω m² along a, 15.9 along c and 17.5 along b, with a harmonic mean of 13.1."]}, "run_times": {"this_property": ["r²SCAN single point with band energies, 3 runs (5 atoms, 576 k-points): from 11 s (bands at 408 k-points) to 19 s (bands at 320 k-points) on 4 vCPUs (AMD EPYC), summing to 44 s.", "BoltzTraP2, band interpolation and Boltzmann transport, 2 runs (5 atoms, 4 bands): 9 s (176 irreducible k-points) and 11 s (408 irreducible k-points) on 4 vCPUs (AMD EPYC).", "Together these used 4.3 vCPU-minutes."]}}